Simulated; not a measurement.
{"formula": "CeNiC2", "space_group": "Amm2", "property": "a calculation that gave no result", "of": "relaxed structure and ground state", "method": {"name": "MS2", "program": "VASP 6.6.1", "in_general": "The crystal is relaxed with density functional theory in VASP, a plane-wave PAW code, using MS2, a meta-GGA functional, with spin. DFT starts from a learned potential's guess (PET-MAD or PET-OMat) where that lies near the starting structure, and from the starting structure too where the guess goes far. A few collinear magnetic orders are tried wherever a moment survives, and the relaxation keeps the starting symmetry unless such an order lowers it. All this is at 0 K, for perfectly ordered crystals, without zero-point energy, spin–orbit coupling, a Hubbard U or long-range dispersion forces. VASP gives the energies, forces and stresses, and our own optimiser moves the atoms and the cell, with the stress corrected for the finite cutoff. In our tests, runs on one structure settled in states up to 0.17 eV per atom apart, and volumes were up to 8% too small."}, "notes": ["Its times may leave out other runs that it had begun."], "structure": {"relaxed_in": null, "starting_structure": "a calculated one from the Materials Project", "before_relaxation": {"space_group": "Amm2", "cell": {"a": 3.863, "b": 4.509, "c": 6.059}, "sites": [["Ce", "2a", 0, 0, 0], ["Ni", "2b", 0.5, 0, 0.3945], ["C", "4e", 0.5, 0.1526, 0.7037]]}}, "notes_on_the_results": {"notes": ["The electrons settled in another state when the bands were calculated."]}, "run_times": {"this_calculation": ["VASP, MS2 single point, 11 runs (light settings): from 1.9 min (4 atoms, 105 k-points, spin-polarised) to 3.0 h (8 atoms, 256 k-points, spin-polarised) on 4 vCPUs (AMD EPYC), summing to 15 h.", "VASP, MS2 single point, 3 runs (16 atoms, 120 k-points, spin-polarised, light settings): 52 min to 2.5 h each on 16 vCPUs, summing to 5.2 h.", "The learned potential PET-OMat, finite-difference Hessian to precondition DFT's relaxation, 4 runs (4 atoms): 8 to 11 s each on 4 vCPUs, summing to 39 s.", "VASP, MS2 relaxation, 3 runs (4 atoms): from 11 min (2,016 k-points, 3 steps) to 50 min (2,016 k-points, spin-polarised, 4 steps) on 16 vCPUs (AMD EPYC), summing to 1.7 h.", "VASP, MS2 relaxation (4 atoms, 384 k-points, 4 steps): 12 min on 4 vCPUs (AMD EPYC).", "VASP, MS2 single point, unfinished (16 atoms, 504 k-points, spin-polarised): 6.0 h on 16 vCPUs (AMD EPYC).", "VASP, MS2 single point with band energies, 3 runs (4 atoms, 2,016 k-points, bands at 356 k-points, spin-polarised): 16 to 34 min each on 16 vCPUs, summing to 72 min.", "Together these used 288 vCPU-hours."]}}